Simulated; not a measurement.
{"formula": "Sr2Co2Ge2C", "space_group": "C2/m", "property": "electric field gradients and quadrupole couplings", "method": {"name": "r²SCAN", "program": "dft", "known_error": "In our tests on 74 crystals, none a known magnet or with a U, 83 quadrupole couplings lay typically 10% from the measured ones, but small ones can be far off, and in four salts with nearly degenerate d orbitals Fe's Mössbauer splittings were mostly 1.6 to 3 times too large."}, "notes": ["The gradients are for atoms at rest. Vzz is the tensor's principal value of largest size. A coupling is the size of eQVzz/h, for the isotope's tabulated quadrupole moment Q (Stone, IAEA, INDC(NDS)-0833, 2021).", "The gradients are those of the magnetic state, whose order, uneven filling of the orbitals or slight distortion can give a site a gradient or an asymmetry that the structure's symmetry forbids. Where it makes a site's atoms differ, the largest is given. An NQR line leaves out the hyperfine field of that order, which would split it.", "The remaining notes are on the crystal's structure and ground state.", "r²SCAN puts the magnetic metals Cr, Fe and Co too low in energy beside many of their compounds, so one that has been made can seem unstable, most of all where that element is among its competing phases.", "r²SCAN can give a metal moments that are too large, or that the real one lacks, and can choose the wrong order."], "caution": "Some of these results are doubtful; see the notes after them.", "structure": {"cell": {"a": 11.182, "b": 4.102, "c": 7.274, "beta": 127.02}, "sites": [["Sr", "4i", 0.4437, 0, 0.6944], ["Co", "4i", 0.1798, 0, 0.0733], ["Ge", "4i", 0.1937, 0, 0.7626], ["C", "2a", 0, 0, 0]], "relaxed_in": "r²SCAN", "starting_structure": "a calculated one from the Alexandria database"}, "values": {"sites": {"Sr": {"Vzz_1e21_V_per_m2": 2.22, "asymmetry": 0.67, "isotope": "87Sr", "quadrupole_coupling_size_MHz": 16.4, "highest_NQR_line_MHz": 2.63}, "Co": {"Vzz_1e21_V_per_m2": 2.97, "asymmetry": 0.54, "Vzz_axis": "at 31° to its shortest bond (to C)", "isotope": "59Co", "quadrupole_coupling_size_MHz": 30.1, "highest_NQR_line_MHz": 6.26}, "Ge": {"Vzz_1e21_V_per_m2": 9.14, "asymmetry": 0.57, "isotope": "73Ge", "quadrupole_coupling_size_MHz": 43.3, "highest_NQR_line_MHz": 7.02}, "C": {"Vzz_1e21_V_per_m2": -3.57, "asymmetry": 0.12}}}, "ground_state": {"method": "r²SCAN", "program": "dft", "energy_above_hull_meV_per_atom": 88, "magnetic_order": "antiferromagnetic"}, "notes_on_the_results": {"notes": ["By Löwdin's projections, Co's d orbitals hold 7.82 electrons, and dxy + dx²−y² − (dxz + dyz)/2 − dz² is +0.22, with z along the axis of Vzz. These counts move charge from anions to cations, so they compare only between sites with like neighbours, and to about 0.03 electron. A positive imbalance makes Vzz more positive, but uneven p orbitals, which aren't counted, often outweigh it.", "At Sr, Ge and C, a coarser mesh of k-points may change the gradient by up to a quarter, or by 0.04 × 10²¹ V/m² where it is small.", "The remaining notes are on the crystal's structure and ground state.", "In its magnetic order, a distortion strains the crystal by up to 0.9% and shifts atoms by up to 0.04 Å, which is averaged out in the structure that is given."]}, "run_times": {"this_property": ["r²SCAN single point with electric field gradients, 2 runs (14 atoms, spin-polarised): 52 s (330 k-points) and 2.5 min (784 k-points) on 16 vCPUs (AMD EPYC).", "r²SCAN single point (14 atoms, 360 k-points, spin-polarised): 1.7 min on 16 vCPUs (AMD EPYC).", "Together these used 81 vCPU-minutes."]}}